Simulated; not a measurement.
{"formula": "CaAu3In2", "space_group": "P6/mmm", "property": "optical response and colour of a metal", "method": {"name": "r²SCAN", "program": "dft", "known_error": "In our tests on 21 metals, its reflectance near 633 nm missed the measured one by 4 percentage points in the median, but by 19 to 28 in copper, TiN and AuAl₂, and in an earlier test by 38 in VN."}, "notes": ["The spectrum is that of independent particles, without local fields or spin–orbit coupling. The free electrons' damping isn't calculated, but taken as 0.1 eV. The transitions between bands are smeared by 0.1 eV, and their lifetimes, which would smooth peaks and dips, are left out.", "A reflectance is a flat surface's at normal incidence, and the colour is that of its mirror reflection in daylight. They and ε are means over polarisations. The film is free-standing and has that mean ε, and the sunlight is AM1.5G. The sphere is far smaller than the wavelength, and a value for a range is a mean over photon energy.", "r²SCAN puts the filled d bands of Au too high, so any transitions from them begin too low, in a true metal by some tenths of an eV.", "The lowest plasmon is taken as the first energy at which ε₁ rises through zero with an ε₂ under 2, or under 5 if that zero is sharp. The strongest peak of energy loss can lie far higher. Over 8 eV ε₁ often grazes zero, so the plasmon can be many eV wide, and another zero could have counted. Its energy hasn't been tested against measurement."], "values": {"unscreened_plasma_energy_of_free_electrons_eV": 5.43, "least_unscreened_plasma_energy_over_polarisations_eV": 4.44, "polarisation_of_plasmon_and_onset": "along c", "lowest_plasmon_eV": 10.88, "interband_onset_eV": null, "reflectance_percent": {"450 nm": 53, "550 nm": 58, "633 nm": 65, "650 nm": 66}, "permittivity_at_633_nm": {"ε1": -10, "ε2": 14}, "interband_ε2": {"0.5 eV": 68, "0.75 eV": 81, "1 eV": 33, "1.25 eV": 17, "1.5 eV": 15, "2 eV": 13, "3 eV": 8.4, "5 eV": 4.3}, "plasmonic_quality_−ε1/ε2_at_633_nm": 0.77, "colour_CIELAB": {"L*": 82, "a*": 1, "b*": 5, "C*": 5}, "sunlight_absorbed_by_an_opaque_piece_percent": 30, "daylight_through_a_10_nm_film_percent": 32, "width_of_hyperbolic_range_eV": 0.0, "absorption_of_a_small_sphere_in_water_um2_per_um3": {"400 to 700 nm": 22, "700 to 1350 nm": 4.5}, "mean_interband_ε2_from_800_to_2500_nm": 40}, "structure": {"cell": {"a": 5.876, "c": 4.489}, "sites": [["Ca", "1a", 0, 0, 0], ["Au", "3g", 0.5, 0, 0.5], ["In", "2c", "1/3", "2/3", 0]], "relaxed_in": "r²SCAN", "starting_structure": "a guess, made by putting other elements into a known structure and scaling its cell"}, "ground_state": {"method": "r²SCAN", "program": "dft", "energy_above_hull_meV_per_atom": 154, "magnetic_order": "none"}, "notes_on_the_results": {"notes": ["The free electrons' plasma energy is 5.43 eV (4.4 across c and 7.0 along c). The plasmon is given for light polarised along c, where the crystal conducts best. With the transitions between bands, the lowest plasmon lies at 10.88 eV, where that polarisation's ε₁ rises through zero and ε₂, with the free electrons' part, is 1.2.", "For light polarised along c, the ε₂ of the transitions between bands is already over 1 at 0.3 eV, the lowest energy that is looked at, so no onset is given. A clear window, in which it stays under 1 just above the plasmon, is looked for only where the plasmon lies under 5 eV.", "At 633 nm, by axis, ε is −7.5 + 11i across c and −16 + 19i along c. Depending on the polarisation, it reflects 62% across c and 72% along c, a contrast of 11 points by the unrounded values.", "The absorption of a small sphere of it in water has no strong, clear peak between 0.5 and 5 eV, but rises to 119 μm² per μm³ by 5 eV. The sphere's plasmon needs ε₁ near −3.5 and a small ε₂."]}, "run_times": {"this_property": ["r²SCAN single point with independent-particle optics (6 atoms, 640 k-points, 92 bands, k·p interpolation between the k-points): 54 s on 4 vCPUs (AMD EPYC)."]}}